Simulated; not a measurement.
{"fragment": "OH", "formula": "HO", "covered_by": "O*, 21 in the cell, or 13.7 a nm²", "face": "NbSi₂(10-12)", "about": "Part of a network of reactions for the thermal atomic layer deposition of NbSi2 on itself. The slab was cut from the crystal at rev-vdW-DF2's lattice (a = 4.810, c = 6.607 Å), and is 7.6 Å thick, with its lowest 52% of atoms held and Si outermost. In rev-vdW-DF2 it had the lowest surface energy, by only 1 to 3%, of 24 endings of 6 low-index faces that aren't polar, each in its smallest cell, at chemical potentials midway between those of the film's equilibria with its two neighbouring solids. In rev-vdW-DF2's tests of this slab with Cl, CO and an adatom, a finer k-mesh than the energies' moved an energy of adsorption by up to 0.006 eV (0.5%), a wider cell (where the site was the same) by 0.01 eV (1.0%), and more held layers by 0.03 eV (2.5%), where the percentages are of those energies' mean size.", "method": "Plane-wave PAW DFT in our DFT code. rev-vdW-DF2 made the structures and vibrations, from starts that learned potentials proposed, and r²SCAN+rVV10, optB88-vdW and RPBE are single points on those structures. optB88-vdW is close kin to rev-vdW-DF2, so their agreement shows little. RPBE has no dispersion, so it binds large fragments too weakly, to the slab and to each other. A star marks what is adsorbed. Energies are electronic, with no zero-point energy unless they say so. PET-MAD ran with D3 dispersion. The slab is Nb27Si60, with its lowest 45 atoms held, in a cell of 1.53 nm² by 22.5 Å, with a dipole correction. Its k-mesh is 2×2 shifted for structures and 3×3 shifted for energies, which are extrapolated from a Gaussian smearing of 0.2 eV. Each energy had a search for lower electronic states. rev-vdW-DF2's also tested for a magnet, and the other methods have spin only where it found one. In a bond or a structure the slab's atoms are marked (s) and the layer's (l), and z is from the slab's highest atom under the layer alone. Atoms count as bonded within 1.22 times the sum of their covalent radii plus 0.1 Å, and hollows of different stacking aren't told apart. Wavenumbers are with the slab held still, so by the reduced mass the stretch of a bond to one of its atoms is too low, by up to about half where that atom is much the lighter. The layer is held still too, so the stretch of a heavy atom's bond to one of its light atoms can be several times too low. The layer's copies are spectators, and whatever the equation names is added to them. Every structure has that same count, which stay whole on the slab but are arranged anew, and its energy is taken against the layer alone, as its own search arranged it, which needn't be the lowest way. What is added can squeeze the spectators into the rest of a small cell, which can cost more than on a wide face at this coverage. Only a metal atom that is added, bare or in a complex, may bond to spectators, and not if one of its ligands is their like. Any other bond to one counts as another species, and so as another step. Whether such a layer would form, or last at a process's temperature, isn't tested here.", "the_layer_alone_in_rev-vdW-DF2": {"copies_by_their_bonds": {"O to 2 Si": 8, "O to 2 Nb and 1 Si": 6, "O to 1 Nb and 2 Si": 4, "O to 1 Nb and 1 Si": 3}, "copies_under_a_slab_atom": 2, "it_rebuilds_the_face": "It moves atoms of the slab by up to about 1.3 Å."}, "known_errors": ["Against 9 binding energies of H, O and small molecules on Ru, Rh and Ir, derived from measurements, the mean absolute error was 0.33 eV (29% of the mean size) in rev-vdW-DF2, 0.49 (43%) in r²SCAN+rVV10, 0.33 (29%) in optB88-vdW and 0.29 (25%) in RPBE. In rev-vdW-DF2, all of them were too strong. RPBE's error is mostly that of NH₃ and two alkanes, which it binds too weakly or not at all. In rev-vdW-DF2, 7 differences between them of over 0.2 eV (0.61 on average) were 25% off, and 100% had the right sign. So rev-vdW-DF2 missed our pass mark (0.2 eV and 25%, with differences under 50% off and 85% right in sign). Trends between faces are barely tested. No measured case had a halogen, a precursor or a large ligand, or was on Mo or a compound.", "That check is of clean faces. Among spectators only two values were checked, water's binding among O on Ru and CO's barrier to burning among O on Rh (with 0.44 of a layer, against the measured 0.5), and the mean absolute error was 0.18 eV (20% of the mean size) in rev-vdW-DF2, 0.33 (37%) in r²SCAN+rVV10, 0.18 (21%) in optB88-vdW and 0.27 (30%) in RPBE. These are too few for a pass.", "A lower arrangement may exist. A fragment that is no step's reactant has seldom had such a start.", "Of 161 random states and tops on covered faces, a search twice as long from another seed found one lower by over 0.1 eV for 29 (18%), by 1.12 eV at most, and only a higher one for 25. It found one for 1 of the 2 that had none.", "In 14 random cases with no spin in the narrower cells, VASP's r²SCAN+rVV10 gave the saddles' heights over their two ends within 0.008 eV of this program's on average (1.0% of their mean size), and 0.04 eV at worst."], "search": "The learned potential PET-MAD relaxed 118 starts, and then 64 changes to the lowest. Some were set aside, as it bonded to a spectator (8 starts); one of the slab's atoms left its site (2 starts). Another learned potential relaxed the lowest again. DFT relaxed 3 of the proposed structures.", "reaction": "H2O(g) → OH* + 0.5 H2(g)", "its_energy_eV": {"covered": {"rev-vdW-DF2": -2.57, "r²SCAN+rVV10": -2.86, "optB88-vdW": -2.74, "RPBE": -2.0, "range": "0.86 eV, 34% of their mean size (0.29 eV without RPBE)", "signs": "agree"}, "clean": {"rev-vdW-DF2": -1.25, "r²SCAN+rVV10": -1.38, "optB88-vdW": -1.3, "RPBE": -0.83}}, "rise_from_the_clean_face_eV": {"rev-vdW-DF2": -1.31, "r²SCAN+rVV10": -1.48, "optB88-vdW": -1.44, "RPBE": -1.17, "range": "0.31 eV, 23% of their mean size (0.17 eV without RPBE)", "signs": "agree"}, "in_rev-vdW-DF2": {"bonded": "O to 1 Si", "bonded_on_the_clean_face": "O to 1 Nb and 1 Si", "bonds_to_the_slab_Å": {"O1–Si(s)": [1.61]}, "own_bonds_Å": {"O1–H2": 0.97}, "bader_charge_e": -0.78, "bader_charges_e": {"O1": -1.38, "H2": 0.6}, "work_function_eV": {"the_layer_alone": 5.9, "with_it": 5.65}, "to_the_nearest_spectators_Å": ["O1–O(l) 2.62", "O1–O(l) 2.75", "O1–O(l) 2.78"], "structure_Å": "O1 0.00 0.00 1.91; H2 0.57 -0.78 1.97; Si(s) -0.30 0.64 0.46; O(l) -0.79 2.18 0.70; O(l) 1.01 0.60 -0.59; O(l) -1.51 -0.09 -0.42"}, "notes_on_the_results": {"doubts": ["OH*, with the layer, moves an atom of the slab by about 1.59 Å, so it doesn't simply lie on the face as that was cut."]}, "run_times": ["a search for a fragment's layers with the learned potential PET-MAD (123 atoms): 10,681 s on 16 vCPUs (AMD EPYC).", "anneals by molecular dynamics, and relaxations with a learned potential, and not DFT (108 atoms): 64 s on one shared H100.", "relaxations with a learned potential, and not DFT, 2 runs (108 to 110 atoms): 1 to 2 s each on one shared H100.", "rev-vdW-DF2 relaxation of a slab in our DFT code, 8 runs (108 to 110 atoms): 86 to 249 s each on 16 vCPUs (AMD EPYC, Intel Xeon).", "rev-vdW-DF2 single point on a slab in our DFT code, with a search for lower electronic states, 3 runs (108 to 110 atoms): 23 to 357 s each on 16 vCPUs (AMD EPYC, Intel Xeon).", "a search for a fragment's poses with the learned potential PET-MAD (89 atoms): 120 s on 16 vCPUs (AMD EPYC).", "a search for a fragment's poses among spectators with the learned potential PET-MAD (110 atoms): 855 s on 16 vCPUs (AMD EPYC).", "r²SCAN+rVV10 single point on a slab in our DFT code, with a search for lower electronic states, 2 runs (108 to 110 atoms): 242 to 296 s each on 16 vCPUs (AMD EPYC, Intel Xeon).", "optB88-vdW single point on a slab in our DFT code, with a search for lower electronic states, 2 runs (108 to 110 atoms): 58 to 80 s each on 16 vCPUs (AMD EPYC).", "RPBE single point on a slab in our DFT code, with a search for lower electronic states, 2 runs (108 to 110 atoms): 49 to 62 s each on 16 vCPUs (AMD EPYC).", "rev-vdW-DF2 force constants of an adsorbate by finite differences in our DFT code (110 atoms): 457 s on 16 vCPUs (Intel Xeon)."]}